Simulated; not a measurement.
{"formula": "MgCd3O4", "space_group": "Pmmm", "property": "point defect", "of": {"defect": "Li on Mg's site"}, "method": {"name": "r²SCAN supercell at one k-point, searched from several starting structures in PBEsol, relaxed in VASP, given its energies by single points in our DFT code, corrected for its size, and set against HSE06's band edges", "program": "VASP 6.6.1 for the supercells' structures, with our DFT code for their energies, our DFT code for the band edges and the permittivity, and pydefect 0.10.1 for the correction", "known_error": "Twenty-four acceptors' levels were 0.26 eV from measured ones on average, and mostly too deep; formation energies were 0.5 eV off for Schottky and Frenkel pairs, nearly all in halides, and a like calculation of neutral oxygen vacancies was 0.8 eV off. All those tests but the oxygen vacancies' had VASP's energies for the supercells, and not our DFT code's. The cells weren't relaxed again in our DFT code, which would usually change the energies only slightly."}, "notes": ["Charges from +1 to −1 were calculated, in a supercell of 80 atoms whose images lie 10.3 Å apart. There, at one mean-value k-point, away from Γ, VASP relaxed nine defect structures with PBEsol, and then, with r²SCAN, the best at each charge that the defect held. A relaxation stops, often at its first step in the second functional, once it is predicted to gain under 4 meV more in the first or 8 meV in the second, and that gain is counted. One that runs out of steps may have up to 50 meV left. The size correction (after Kumagai and Oba) uses a static permittivity of 17 to 71 by axis.", "Only the nearest neighbours are listed, so longer bonds may be left out.", "The remaining notes are on the crystal's structure and ground state.", "The gap of an oxide of Zn, Cd, In or tetravalent Sn in r²SCAN is often half the real one."], "caution": "Some of these results are doubtful; see the notes after them.", "structure": {"cell": {"a": 3.233, "b": 4.614, "c": 6.56}, "sites": [["Mg", "1a", 0, 0, 0], ["Cd", "1c", 0, 0, 0.5], ["Cd", "2t", 0.5, 0.5, 0.2448], ["O", "1e", 0, 0.5, 0], ["O", "1g", 0, 0.5, 0.5], ["O", "2s", 0.5, 0, 0.2247]], "relaxed_in": "r²SCAN", "starting_structure": "a calculated one from the Open Quantum Materials Database"}, "values": {"host_band_gap_eV": 1.29, "stable_charges": null, "transition_levels": [{"charges": "0/-1", "above_valence_band_eV": null, "below_conduction_band_eV": null}], "formation_energy_with_fermi_level_at_valence_band_top_eV": {"+1": null, "0": 0.92, "-1": 0.93}, "formation_energy_with_fermi_level_in_mid_gap_eV": null, "growth_for_these_energies": {"favours_the_defect": "most", "chemical_potentials_from_elements_at_0_K_eV": {"Li": -2.43, "Mg": -4.85}, "in_equilibrium_with": ["the phases into which the crystal would decompose, in its place", "O₂ gas at 1000 K and 1 bar", "solid CdO from the Materials Project", "solid MgO from the Materials Project", "solid Li₂CdO₂ from OQMD"]}}, "ground_state": {"method": "r²SCAN", "program": "our DFT code", "energy_above_hull_meV_per_atom": 66, "magnetic_order": "none"}, "notes_on_the_results": {"notes": ["Aligned by the mean electrostatic potential, HSE06's valence-band top lies 0.72 eV below r²SCAN's, and its conduction-band bottom 0.12 eV above r²SCAN's, whose gap is 0.44 eV with the supercell's settings. Unless it is said below, a deep level stays put while those edges move, so its depth changes by that edge's shift.", "The formation energies and levels are from single points in our DFT code with r²SCAN, at the same k-point, on the structures that VASP relaxed: the perfect cell's and the defect's at charges of +1 and −1. The elements' energies are our DFT code's too, as the chemical potentials are. The structures, the spins, the orbitals that decide which states count and the band masses are VASP's. So are r²SCAN's own gap and band edges above.", "At a charge of −1, it has 6 O at 2.25 to 2.60 Å, where Mg had 6 O at 2.19 to 2.31 Å.", "At a charge of +1 it or the atoms near it can rearrange, but the best such structure that was found didn't come out stable: it has 4 O at 2.03 to 2.09 Å, where Mg had 6 O at 2.19 to 2.31 Å (of which 2 O are now 2.54 to 2.68 Å away), and lies 0.3 Å off the site, and two O have formed a bond of 1.54 Å.", "These energies put the crystal 66 meV per atom above its competing phases of other formulas, so it is taken as level with them, which narrows the chemical potentials' range or fixes them.", "O₂ is taken as no richer than at 1000 K and 1 bar, and all else is at 0 K. With the Fermi level less than 0.36 eV below the conduction-band bottom its energy is below zero, so it would form until it had pushed the Fermi level back. No growth is in equilibrium with so unstable a crystal. Its own atoms' chemical potentials are on average 0.07 eV higher than those that are used, and one element's may be many times that, which would shift the formation energies, but not the levels.", "Another form of this crystal is 5 meV per atom lower, so this one may be unstable to a distortion that this supercell can't hold.", "With two or more holes, this defect may have a lower structure than the search found, since two O atoms can then bond, and not every pair was tried. So the values that this is likeliest to change aren't given, and the others are for the structures that were found."]}, "run_times": {"this_property": ["Our DFT code, r²SCAN single point (8 atoms, 96 k-points): 7 s on 4 vCPUs (Intel Xeon).", "Our DFT code, HSE06 single point with band energies (8 atoms, 144 k-points, bands at 3 k-points): 56 s on 16 vCPUs (Intel Xeon).", "Our DFT code, r²SCAN single point with band energies (8 atoms, 250 k-points, bands at 4 k-points): 12 s on 4 vCPUs (Intel Xeon).", "Our DFT code, r²SCAN DFPT Γ-point phonons, permittivity and Born charges with their ground state (8 atoms, 360 k-points, further k-points of its own for the field's response): 77 s on 16 vCPUs (Intel Xeon).", "Our DFT code, r²SCAN DFPT Γ-point phonons with their ground state (8 atoms, 1,540 k-points): 74 s on 16 vCPUs (Intel Xeon).", "pydefect, finite-size charge corrections, 13 runs: 2 to 3 s each on 4 vCPUs (AMD EPYC), summing to 32 s.", "Our DFT code, r²SCAN single point, 3 runs (80 atoms, 1 k-point): from 37 s (charged cell) to 51 s on 4 vCPUs (Intel Xeon), summing to 2.1 min.", "Its runs, timed or not, include those on the perfect crystal, and any on an element, but not those behind its hull of competing phases."]}}